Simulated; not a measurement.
{"formula": "YScN2", "space_group": "P4/mmm", "property": "band gap under pressure", "method": {"name": "r²SCAN, from cells of slightly less and more volume with the shape and atoms relaxed, at 0 K", "program": "dft", "known_error": "In our tests of r²SCAN on nine mostly stiff crystals without moments, the gap's dE/d ln V was on average 1.0 eV from the measured one and its dE/dP 7 meV per GPa, though a soft crystal's error per GPa can be many times that."}, "caution": "The crystal's structure or ground state is in some doubt; see the notes after the results.", "values": {"gap_slope_with_pressure_meV_per_GPa": -9.6, "gap_slope_with_log_volume_eV": 1.79, "least_direct_gap_slope_with_log_volume_eV": 1.79, "hydrostatic_bulk_modulus_GPa": 186}, "structure": {"cell": {"a": 3.34, "c": 4.71}, "sites": [["Y", "1a", 0, 0, 0], ["Sc", "1d", 0.5, 0.5, 0.5], ["N", "1b", 0, 0, 0.5], ["N", "1c", 0.5, 0.5, 0]], "relaxed_in": "r²SCAN", "starting_structure": "a calculated one from the Open Quantum Materials Database"}, "ground_state": {"method": "r²SCAN", "program": "dft", "energy_above_hull_meV_per_atom": 97, "band_gap_eV": 0.43, "magnetic_order": "none"}, "notes_on_the_results": {"notes": ["With 2% less and more volume (steps of 0.02 in ln V), and the shape and atoms relaxed, the pressure changes by +3.87 and −3.57 GPa, which is a bulk modulus of 186 GPa. Each 1% of volume changes a by 0.34% and c by 0.33%.", "The r²SCAN gap changes by −38 meV when squeezed and by +34 meV when stretched, so dE/d ln V is 1.79 eV and dE/dP is −9.6 meV per GPa.", "The gap stays direct, so the least direct gap has nearly the same slope.", "The remaining notes are on the crystal's structure and ground state.", "Another structure of this formula, one from the Materials Project in space group R-3m, lies 39 meV per atom below the crystal.", "In r²SCAN, a gap as narrow as this crystal's is often half the real one, or less."]}, "run_times": {"this_property": ["r²SCAN relaxation in a fixed cell, 5 runs (4 atoms, 720 k-points, 1 step): 8 to 9 s each on 4 vCPUs (AMD EPYC), summing to 41 s.", "r²SCAN single point with band energies, 3 runs (4 atoms, bands at 61 k-points): from 7 s (400 k-points) to 7 s (392 k-points) on 4 vCPUs (AMD EPYC), summing to 21 s.", "Together these used 4.1 vCPU-minutes."]}}